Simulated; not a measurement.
{"formula": "AgV(SO4)2", "space_group": "R-3", "property": "effective masses", "method": {"name": "r²SCAN+U without spin–orbit coupling or phonons, as the bare bands' conductivity masses, averaged over each edge's carriers at 300 K", "program": "The DFT code and BoltzTraP2 26.3.1"}, "notes": ["A carrier's mass is the harmonic mean over directions.", "The distance to the next band is the least at one k-point, among the states within 0.1 eV of the edge.", "A density-of-states mass is that of one band with both spins which would hold as many carriers.", "The moments are held in their order, which a real crystal may have lost at 300 K. Another order, even of nearly the same energy, can halve or double a heavy mass.", "These masses can depend strongly on the U, and with the same U two codes differed by a quarter in one of our tests. Real carriers in such a crystal may hop as small polarons, which are left out.", "Coordinates of k are in the reciprocal axes of the conventional cell.", "The remaining notes are on the crystal's structure and ground state.", "In our tests on oxides, the gap in r²SCAN with a U missed measured ones by 0.5 eV on average, and was about as often too wide as too narrow.", "r²SCAN+U can choose the wrong magnetic order, or give one to a crystal that really has none."], "caution": "Some of these results are doubtful; see the notes after them.", "structure": {"cell": {"a": 4.747, "c": 21.765}, "sites": [["Ag", "3a", 0, 0, 0], ["V", "3b", 0, 0, 0.5], ["S", "6c", 0, 0, 0.2451], ["O", "6c", 0, 0, 0.3118], ["O", "18f", 0.0215, 0.305, 0.2216]], "relaxed_in": "r²SCAN+U (U = 1 eV on V)", "starting_structure": "a calculated one from the Alexandria database"}, "values": {"electron_mass_mₑ": 12, "electron_masses_by_direction_mₑ": {"in the ab plane": 9.3, "along c": 30}, "electron_density_of_states_mass_mₑ": 4.8, "effective_density_of_conduction_states_at_300_K_per_cm3": 2.7e+20, "conduction_bottom_at": "Γ", "distance_to_the_next_conduction_band_of_its_spin_eV": 1.71, "distance_to_the_conduction_bottom_of_the_other_spin_eV": 1.27, "hole_mass_mₑ": 5.7, "hole_masses_by_direction_mₑ": {"in the ab plane": 4.2, "along c": 21}, "hole_density_of_states_mass_mₑ": 7.1, "effective_density_of_valence_states_at_300_K_per_cm3": 4.7e+20, "valence_top_at": "zone-boundary point k = (0, 0.5, 1)", "distance_to_the_next_valence_band_of_its_spin_eV": 0.12, "distance_to_the_valence_top_of_the_other_spin_eV": 0.81}, "ground_state": {"method": "r²SCAN+U", "program": "dft", "energy_above_hull_meV_per_atom": 7, "magnetic_order": "ferromagnetic", "kind_of_order_is_decided_in_this_method": false}, "notes_on_the_results": {"notes": ["The gap of these bands, 1.68 eV, is well under HSE06's, 3.35, but HSE06 can overstate the gaps of such compounds, so either may be the nearer.", "The remaining notes are on the crystal's structure and ground state.", "The crystal lies 7 meV per atom above another structure of this formula, one from the Materials Project in space group C2/m.", "The magnetic order is undecided, since the lowest states are too close to rank with confidence."], "on_the_method": {"known_error": "We have no test on magnets or on bands as narrow as its electrons' and holes', whose masses depend strongly on the functional and the U, and whose real carriers often hop as small polarons."}}, "run_times": {"this_property": ["r²SCAN+U single point with band energies, 5 runs (12 atoms, 256 k-points, spin-polarised): from 8 s (bands at 18 k-points) to 24 s (bands at 320 k-points) on 16 vCPUs (AMD EPYC), summing to 88 s.", "BoltzTraP2, band interpolation and Boltzmann transport (12 atoms, 3 bands, 345 irreducible k-points): 5 s on 4 vCPUs (Intel Xeon).", "Together these used 24 vCPU-minutes."]}}